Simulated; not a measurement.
{"property": "core-level binding energies and their shifts (XPS)", "surface": "AlN(10-10), with one F on each top Al and one H on each top N", "species": "MoO2Cl2 (dichlorodioxomolybdenum), adsorbed whole. Its Mo is bonded to 2 F of the surface. It accepts 4 hydrogen bonds.", "structure_from": "r²SCAN+rVV10 in our DFT code relaxed it, after a search with a learned potential. It's the lowest structure found in which the adsorbate stays whole, and its reactions, which may lead lower, weren't searched for. In that functional it lies at -0.89 eV from the clean slab and the free adsorbate.", "series": ["Core levels after adsorption of MoO2Cl2 on AlN(10-10), changing how the surface is ended"], "slab": "The slab was cut from the bulk crystal, with 4 bilayers and the same ending on its back. That and the lowest 2 bilayers are held. The best arrangements from annealing with the learned potential PET-MAD-S were at most 0.01 eV lower in DFT. Here its cell has 48 Al, 48 N, 12 F, 12 H, Mo, 2 O and 2 Cl in all, on 0.93 nm², which makes 1.08 of the added species per nm².", "definition": "A binding energy is the energy that takes one electron out of that atom's core shell, with the other electrons relaxed and the nuclei held, as in the main line of an X-ray photoelectron spectrum (XPS). It counts from the clean face's vacuum level, with the substrate's own lines held where they are on the clean face, as spectra are aligned in practice. A measured spectrum counts from the sample's Fermi level, and so lies several eV lower, so it's the distances between the lines here, the substrate's included, that compare with one. A shift is this line less the other, so that a positive one is a higher binding energy. Its initial-state part is the change in the depth of the shell's Kohn–Sham level without a hole, and its final-state part is the rest, which is negative where the hole is better screened. Satellites, multiplets and vibrations are left out.", "method": "Plane-wave PAW DFT in VASP 6.6.1, in r²SCAN, HSE06 and PBEsol, all on that one structure, with a cutoff of 450 eV, real-space projectors, Gaussian smearing of 0.05 eV, the Γ point, and the Coulomb kernel cut off across the vacuum. The PAW files are Al_GW, N_GW, F, H, Mo_sv, O and Cl_GW. Each energy is the difference of two self-consistent total energies, with and without the hole (ΔSCF). The hole is spherical and has no spin, and the rest of the core is frozen. The runs have no spin. The electron leaves the slab. Our own classical correction turns the thin slab, with a hole in every cell, into a thick solid with one hole. It treats the hole as a charge in a layered dielectric (after Komsa and Pasquarello, Phys. Rev. Lett. 110, 095505, 2013), whose permittivity is the slab's own answer to a field in r²SCAN. With a hole the bands' fillings are held, with few or no empty bands, so VASP's warnings of too few bands and of their order are expected. The energy is minimised until a step gains under 3 meV, or for at most 16 steps (twice, if those still gain over 30), in PBEsol from the ground state's orbitals, and then in each other functional from the last one's. That aims at the state which grows out of the ground state, though where the hole pulls an empty level down, electrons can drift into it. Charges are Bader's, from critic2, and count the hole's own. They're only a rough guide to a shift, since a hole makes its atom's basin swell, and the border between two atoms of one element moves easily. So a species' gain of Bader electrons overstates what the hole draws from the slab, most of all where its atom is bonded to the surface. A bond here is a distance within about 0.4 Å of the sum of two covalent radii.", "scale": "", "known_errors": "Our lab check was on OH, water and small molecules on oxides, half of them on TiO₂. r²SCAN missed 14 measured shifts between two lines of one element in one sample by 0.30 eV on average, or 11% of their mean size (HSE06 by 0.31 eV and PBEsol by 0.29 eV), and by 1.1 at most, and had the right sign in 14 of the 14 of 0.2 eV or more. It missed 4 distances between lines of unlike elements by 0.34 eV on average, or 0.16% (HSE06 by 0.26 eV and PBEsol by 0.53 eV), and by 0.5 at most. That met our own marks. It had no case like this one, with such a species on this sort of substrate, so these values' errors may be larger. A transition metal's own line in a compound is less sure: r²SCAN missed 6 measured shifts of Ti, Cr, Fe and Co between gases by 0.45 eV on average, or 18% (HSE06 by 0.30 eV). The scale of Mo and Al is set in a metallic crystal, and carries over to other materials less well. On such scales r²SCAN's binding energies of gases were off from measurements by -0.1 to +0.1 eV for Sn, -1.2 to -0.3 eV for Ti, -1.1 to -0.3 eV for Cr, +0.3 to +0.4 eV for Fe and +0.2 to +0.9 eV for Co (at most 0.3%), and no other element was tested. A distance between such a line and another element's has that error too, and shifts between like compounds should be surer. On the molecules by which we chose the PAW files, r²SCAN's shifts differed on average from those of all-electron PySCF, whose whole core relaxes, by 0.17 eV for Mo (3%; 4 molecules; 0.04 eV in the final-state part alone), 0.09 eV for Cl (3%; 7 molecules; 0.03 eV in the final-state part alone), 0.03 eV for O (2%; 8 molecules; 0.05 eV in the final-state part alone), 0.03 eV for F (3%; 8 molecules; 0.01 eV in the final-state part alone), 0.15 eV for Al (6%; 6 molecules; 0.09 eV in the final-state part alone) and 0.04 eV for N (1%; 8 molecules; 0.02 eV in the final-state part alone). In tests on a few insulators and semiconductors, a line moved by 0.03 eV on average and 0.16 at most with the holes twice as far apart, at the same coverage (21 holes, in PBEsol); by 0.03 eV on average and 0.10 at most with a thicker slab (9 holes, in PBEsol); by 0.01 eV on average and 0.08 at most with a finer k-mesh (15 holes, in PBEsol); by 0.03 eV on average and 0.13 at most with a cutoff of 600 eV and exact projectors (9 holes, in r²SCAN). Between our thin slabs of one compound, the distance of the substrate's own lines from each other varies by up to about 0.4 eV (0.7 in SrTiO₃). No shift of a surface species from a free molecule was checked against measurements, and such a one also has the error of the face's vacuum level. The lines are for this coverage, and include the field of the species in the other cells. In three PBEsol tests outside metals, a quarter of the coverage moved a line by 0.14 to 0.37 eV, or 14 to 27% of the species' change to the vacuum level. A line also depends on its structure: bonds 0.02 Å shorter moved one molecule's Hf 4f by 0.22 eV.", "substrate": {"about": "Its own lines are of a hole on one atom near the clean slab's middle, which is only 6 Å under its outermost atoms, moved by their initial-state shifts to the mean of that element's atoms there.", "binding_energy_eV": {"Al 2p3/2": {"r²SCAN": 80.05, "HSE06": 80.03, "PBEsol": 79.81}, "N 1s": {"r²SCAN": 403.44, "HSE06": 403.57, "PBEsol": 403.5}}, "electronic_permittivity_in_the_slab's_middle_in_r²SCAN": 4.1, "change_of_the_vacuum_level_from_the_clean_face's_in_r²SCAN_eV": 0.74}, "lines": [{"line": "Mo 3d5/2", "atom": "Mo1", "which_is": "Mo in MoO2Cl2, bonded to 2 O and 2 Cl, and to 2 F of the surface", "atoms_like_it_with_itself": 1, "bond_lengths_ang": {"O": [1.67, 1.67], "Cl": [2.34, 2.35], "surface F": [2.43, 2.43]}, "height_over_the_clean_face's_outermost_heavy_atom_ang": 2.0, "doubt": "The functionals differ by over 1 eV, which is far more than usual.", "binding_energy_eV": {"r²SCAN": 238.54, "HSE06": 239.19, "PBEsol": 238.01}, "shifts": [{"from": "free MoO2Cl2's Mo bonded to 2 O and 2 Cl", "eV": {"r²SCAN": -1.07, "HSE06": -1.09, "PBEsol": -1.14}, "initial-state_part_in_r²SCAN_eV": -0.09, "final-state_part_in_r²SCAN_eV": -0.98}], "in_r²SCAN": {"bader_charge_without_and_with_the_hole_e": [2.51, 2.26], "species'_gain_of_bader_electrons_with_the_hole": 0.13, "correction_for_the_hole's_images_already_included_eV": 4.13}}, {"line": "Cl 2p3/2", "atom": "Cl2", "which_is": "Cl in MoO2Cl2, bonded to Mo", "atoms_like_it_with_itself": 2, "bond_lengths_ang": {"Mo": [2.34]}, "hydrogen_bonds": ["accepted from N, 2.55 Å from the H", "accepted from N, 2.55 Å from the H"], "height_over_the_clean_face's_outermost_heavy_atom_ang": 1.3, "binding_energy_eV": {"r²SCAN": 204.77, "HSE06": 204.78, "PBEsol": 204.77}, "shifts": [{"from": "free MoO2Cl2's Cl bonded to Mo", "eV": {"r²SCAN": -1.78, "HSE06": -1.81, "PBEsol": -1.8}, "initial-state_part_in_r²SCAN_eV": -0.73, "final-state_part_in_r²SCAN_eV": -1.05}], "in_r²SCAN": {"bader_charge_without_and_with_the_hole_e": [-0.53, 0.1], "species'_gain_of_bader_electrons_with_the_hole": 0.1, "correction_for_the_hole's_images_already_included_eV": 4.02}}, {"line": "O 1s", "atom": "O3", "which_is": "O in MoO2Cl2, bonded to Mo", "atoms_like_it_with_itself": 2, "bond_lengths_ang": {"Mo": [1.67]}, "height_over_the_clean_face's_outermost_heavy_atom_ang": 3.0, "binding_energy_eV": {"r²SCAN": 537.09, "HSE06": 537.15, "PBEsol": 537.11}, "shifts": [{"from": "free MoO2Cl2's O bonded to Mo", "eV": {"r²SCAN": -1.3, "HSE06": -1.29, "PBEsol": -1.36}, "initial-state_part_in_r²SCAN_eV": -0.25, "final-state_part_in_r²SCAN_eV": -1.05}], "in_r²SCAN": {"bader_charge_without_and_with_the_hole_e": [-0.7, -0.45], "species'_gain_of_bader_electrons_with_the_hole": 0.12, "correction_for_the_hole's_images_already_included_eV": 4.11}}, {"line": "F 1s", "atom": "F4", "which_is": "surface F bonded to Al, and to Mo of the species", "atoms_like_it_with_itself": 2, "bond_lengths_ang": {"Al": [1.7], "species Mo": [2.43]}, "height_over_the_clean_face's_outermost_heavy_atom_ang": 0.0, "binding_energy_eV": {"r²SCAN": 692.02, "HSE06": 691.95, "PBEsol": 691.84}, "in_r²SCAN": {"bader_charge_without_and_with_the_hole_e": [-0.86, -0.05], "correction_for_the_hole's_images_already_included_eV": 3.76}}], "agreement_of_the_functionals": {"shifts_whose_sign_they_agree_on": 3, "shifts_whose_sign_they_disagree_on": 0, "their_mean_span": "0.05 eV, or 4% of the shifts' mean size"}, "clean_face's_top_atoms'_binding_energies_in_r²SCAN_eV": ["F bonded to Al, 0.0 Å deep: 691.27"], "structure": {"about": "In Å, with z along the outward normal. The atoms with lines are numbered, and the rest of the species and the slab's nearest atoms follow.", "cell_ang": [[10.556, 0.0, 0.0], [-4.685, 8.773, 0.0], [0.0, 0.0, 26.0]], "atoms": ["Mo1 0.00 0.00 0.00", "Cl2 -1.06 1.99 -0.63", "O3 1.17 0.61 1.02", "F4 1.29 0.69 -1.94", "O -1.16 -0.63 1.02", "Cl 1.06 -1.99 -0.66", "Al 1.11 1.21 -3.55", "H 2.39 -1.29 -2.60", "F -1.29 -0.69 -1.94", "H -0.26 -2.71 -2.60", "H -2.64 1.72 -2.62", "H 0.04 3.15 -2.62", "N 0.02 -0.04 -4.44", "N 0.23 2.87 -3.59", "N 2.75 1.42 -4.43", "N 2.58 -1.52 -3.59", "F 4.08 2.10 -1.98", "N -0.17 -2.99 -3.58", "N -2.51 1.40 -3.59", "F -3.71 3.57 -1.99", "F -0.91 5.07 -1.99", "Al -1.62 -0.25 -3.55", "Al 0.91 -1.70 -4.43", "Al 3.64 -0.23 -4.42"]}, "run_times": ["the ground state of a slab in VASP, in PBEsol and then r²SCAN and then HSE06, with its answer to a field (125 atoms): 1,145 s on 16 vCPUs (Intel Xeon).", "a core hole of a slab in VASP, in PBEsol and then r²SCAN and then HSE06, 4 runs (125 atoms): 499 to 784 s each on 16 vCPUs (AMD EPYC, Intel Xeon)."]}